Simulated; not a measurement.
{"formula": "Ti2NbV2B6", "space_group": "Cmmm", "property": "optical response and colour of a metal", "method": {"name": "r²SCAN", "program": "dft", "known_error": "In our tests on 21 metals, its reflectance near 633 nm missed the measured one by 4 percentage points in the median, but by 19 to 28 in copper, TiN and AuAl₂, and in an earlier test by 38 in VN."}, "notes": ["The spectrum is that of independent particles, without local fields or spin–orbit coupling. The free electrons' damping isn't calculated, but taken as 0.1 eV. The transitions between bands are smeared by 0.1 eV, and their lifetimes, which would smooth peaks and dips, are left out.", "A reflectance is a flat surface's at normal incidence, and the colour is that of its mirror reflection in daylight. They and ε are means over polarisations. The film is free-standing and has that mean ε, and the sunlight is AM1.5G. The sphere is far smaller than the wavelength, and a value for a range is a mean over photon energy.", "The lowest plasmon is taken as the first energy at which ε₁ rises through zero with an ε₂ under 2, or under 5 if that zero is sharp. The strongest peak of energy loss can lie far higher. Over 8 eV ε₁ often grazes zero, so the plasmon can be many eV wide, and another zero could have counted. Its energy hasn't been tested against measurement."], "values": {"unscreened_plasma_energy_of_free_electrons_eV": 3.22, "least_unscreened_plasma_energy_over_polarisations_eV": 2.7, "polarisation_of_plasmon_and_onset": "along a", "lowest_plasmon_eV": 22.61, "interband_onset_eV": null, "reflectance_percent": {"450 nm": 47, "550 nm": 51, "633 nm": 53, "650 nm": 53}, "permittivity_at_633_nm": {"ε1": 3.6, "ε2": 22}, "interband_ε2": {"0.5 eV": 61, "0.75 eV": 45, "1 eV": 37, "1.25 eV": 29, "1.5 eV": 27, "2 eV": 22, "3 eV": 18, "5 eV": 9.8}, "colour_CIELAB": {"L*": 77, "a*": 1, "b*": 3, "C*": 3}, "sunlight_absorbed_by_an_opaque_piece_percent": 44, "daylight_through_a_10_nm_film_percent": 23, "width_of_hyperbolic_range_eV": 0.0, "absorption_of_a_small_sphere_in_water_um2_per_um3": {"400 to 700 nm": 12, "700 to 1350 nm": 4.6}, "mean_interband_ε2_from_800_to_2500_nm": 38}, "structure": {"cell": {"a": 3.037, "b": 21.887, "c": 3.179}, "sites": [["Ti", "4i", 0, 0.3066, 0], ["Nb", "2c", 0.5, 0, 0.5], ["V", "4j", 0, 0.1148, 0.5], ["B", "4i", 0, 0.0426, 0], ["B", "4i", 0, 0.4142, 0], ["B", "4j", 0, 0.2278, 0.5]], "relaxed_in": "r²SCAN", "starting_structure": "a calculated one from the Open Quantum Materials Database"}, "ground_state": {"method": "r²SCAN", "program": "dft", "energy_above_hull_meV_per_atom": 64, "magnetic_order": "none"}, "notes_on_the_results": {"notes": ["The free electrons' plasma energy is 3.22 eV (3.8 along a, 2.7 along b and 3.1 along c). The plasmon is given for light polarised along a, where the crystal conducts best. That polarisation's ε₁ first rises through zero at 0.86 eV, but with an ε₂ of 35 that is too damped to count as a plasmon. The lowest zero that is sharp, or has little loss, is the plasmon at 22.61 eV.", "For light polarised along a, the ε₂ of the transitions between bands is already over 1 at 0.3 eV, the lowest energy that is looked at, so no onset is given. A clear window, in which it stays under 1 just above the plasmon, is looked for only where the plasmon lies under 5 eV.", "At 633 nm, depending on the polarisation, it reflects 53% along a, 54% along b and 52% along c, a contrast of 2 points.", "The absorption of a small sphere of it in water has no strong, clear peak between 0.5 and 5 eV, but rises to 50 μm² per μm³ by 5 eV. The sphere's plasmon needs ε₁ near −3.5 and a small ε₂.", "From 4.41 eV to 5.11 eV, ε₁ is negative for one polarisation and positive for another, and that is the widest of several such stretches. But to count as hyperbolic it has to be larger in size than ε₂ in both, and no such range is 0.05 eV wide. Within that stretch it comes nearest at 4.51 eV, where ε is −0.14 + 11i along a, 1.2 + 12i along b and −1.4 + 14i along c."]}, "run_times": {"this_property": ["r²SCAN single point with independent-particle optics (11 atoms, 630 k-points, 315-point k-mesh for the optics, 104 bands, k·p interpolation between the k-points): 2.1 min on 4 vCPUs (Intel Xeon)."]}}